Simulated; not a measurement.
{"formula": "CdCoPuO6", "space_group": "P-31c", "property": "magnetic ground state among collinear orders", "method": {"name": "r²SCAN+U (U = 2.3 eV on Co and 1 eV on Pu)", "program": "dft", "known_error": "Our tests don't give its error for the magnetic order of a compound of Np or Pu, and it can choose the wrong order, or give one to a crystal that really has none."}, "notes": ["The moments are spins alone, and a site's is that within a sphere whose radius is about 0.4 of its atom's shortest bond.", "The values with spin–orbit coupling rest on a further run, with no atom moved and the spins started along c. All the others leave it out. A small change in an actinide's spin doesn't show that the coupling matters little.", "The moments on plutonium are the spins alone, without the orbital moment, which opposes the spin and is usually as large or larger. The real moments on plutonium, and their order, may be quite different, or they may vanish.", "With spin–orbit coupling a gap in r²SCAN+U is usually too narrow, so it needn't be nearer the real one than the gap without."], "caution": "Some of these results are doubtful; see the notes after them.", "structure": {"cell": {"a": 5.094, "c": 9.814}, "sites": [["Cd", "2b", 0, 0, 0], ["Co", "2c", "1/3", "2/3", 0.25], ["Pu", "2d", "2/3", "1/3", 0.25], ["O", "12i", 0.0144, 0.3652, 0.1409]], "relaxed_in": "r²SCAN+U (U = 2.3 eV on Co and 1 eV on Pu)", "starting_structure": "a calculated one from the Alexandria database"}, "values": {"magnetic_order": "antiferromagnetic", "kind_of_order_is_decided_in_this_method": false, "net_moment_μB_per_formula_unit": 0.0, "site_moments_μB": {"Pu": [1.31, -1.31], "O": [0.09, -0.09]}, "with_spin_orbit": {"sizes_of_spin_moments_μB": {"Pu": 1.17}}, "without_it_on_the_same_k_points": {"sizes_of_spin_moments_μB": {"Pu": 1.31}}, "list_of_orders": [{"order": "the ground state's order (spins opposed in none of the Pu–Pu pairs at 5.09 Å and all at 5.72 Å)", "energy_meV_per_magnetic_atom": -0.3}, {"order": "spins opposed in none of the Pu–Pu pairs at 5.09 Å and half at 5.72 Å", "energy_meV_per_magnetic_atom": -0.1}, {"order": "parallel spins", "energy_meV_per_magnetic_atom": 0}, {"order": "spins opposed in 2/3 of the Pu–Pu pairs at 5.09 Å and 2/3 at 5.72 Å", "energy_meV_per_magnetic_atom": 0.7}]}, "ground_state": {"method": "r²SCAN+U", "program": "dft", "energy_above_hull_meV_per_atom": 122}, "notes_on_the_results": {"notes": ["By their coarse meshes of k-points, the list's energies can be several meV off.", "The magnetic order is undecided, since the lowest states are too close to rank with confidence. One of them has a net moment of 1.0 μB per formula unit, and the values are for another. Spins are parallel out to 5.09 Å, and opposed in all of the Pu–Pu pairs at 5.72 Å and in all at 7.66 Å. The spins form alternating (001) layers, 4.9 Å apart.", "This is the lowest state found from 12 collinear starts. The list's distances and energies, per Pu, are from rougher runs with fewer k-points, on the structure relaxed from parallel spins. With the full k-points, and relaxed only where that promised a gain, this state lies 0.3 meV per Pu below parallel spins. Relaxing this order promised next to no gain, so its structure is the one to which the parallel start relaxed. The gap depends on the order: in r²SCAN+U and on the same k-points, another state, with a net moment of 1.0 μB per formula unit, has a gap that is 0.06 eV narrower. The list leaves out further states, from +0.8 up.", "The electrons with a U may settle in several states, and this is the lowest that a search found in this cell. A run that starts from free atoms' orbitals, with high parallel spins, ends instead in a metal with moments of 2.8 μB. That lies 140 meV per atom above the lowest state that a search of the orbitals finds, with both on a starting guess that a learned potential had relaxed and DFT hadn't."]}}